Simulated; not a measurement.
{"title": "Diffusion of N through TiC, as an interstitial", "series": ["Light impurities in TiC, between the sites", "N in conducting carbides, between the sites"], "method": "Plane-wave PAW DFT in VASP 6.6.1, in a neutral periodic cell of the ideal crystal, of fixed size, with no spin–orbit coupling. The supercells have no spin, though PBEsol tested the guest's main structures for a moment. The learned potentials PET-OMat-S 1.0 and PET-MAD-S 1.6 proposed structures and shaped the optimiser's steps, and give none of the values. r²SCAN relaxed them with quicker settings: a coarse 2×2×2 k-mesh, a smearing of 0.2 eV, a cutoff of 400 eV, and softer PAW datasets, some with fewer semicore shells. Those also gave the guest's force constants, by central differences with the host held still. Its final energies are single points at 500 eV, with the recommended or harder datasets, on a 5×5×5 mesh in the coarse mesh's density (Harris's energy), extrapolated from a smearing of 0.1 eV to none. For those each structure was given any symmetry that it had within 0.1 Å, and stretched to those datasets' lattice, which was relaxed at 800 eV. r²SCAN+rVV10, PBEsol and RPBE gave single points at those structures on the coarse mesh, stretched to each one's own lattice (for r²SCAN+rVV10 only to first order, by the pressure), and take r²SCAN's correction for the mesh and its force constants. Each relaxed its own gases and elements.", "search": "Between them the potentials found 32 forms and tried 192 paths. r²SCAN's runs on those that could matter numbered 78 for single points, 6 for relaxations and 11 for searches for saddles. Each new saddle that converged was followed down to its ends. Twenty random cases were searched again, harder and from another seed but with the same potentials. They gave no path that was over 0.02 eV (1%) lower. The guest may push out a host atom that stays near, but the crystal has no other defect. In a real film, grain boundaries are often much faster than the lattice.", "definitions": "A migration barrier is the highest saddle of the lowest path found on which the guest can travel without end in those directions, over its lowest form. Directions are on the conventional cell's three axes. The diffusivity is a lone interstitial's, from harmonic transition-state theory for each hop found, summed over the crystal's network of them. It counts only the guest's own vibrations, and leaves out the host's, tunnelling, recrossing, expansion, melting and changes of phase. The theory fails where a barrier is under a few kT, and an error of 0.1 eV is 0.75 decades at 400 °C. The activation energy and D₀ are those of the tangent to ln D against 1/kT. The permeability is the interstitials' steady flux times a film's thickness, with 1 bar of each named gas on one side and no guest on the other. It assumes a dilute solution, surfaces in equilibrium with the gases, and that no compound of the guest forms, so under a reactive gas it's only a coefficient, to be scaled down to the guest's real activity. A relaxation volume is the defect's swelling of the crystal at a fixed shape: the rise in the cell's pressure times its volume, over the bulk modulus for an even scaling of the perfect crystal. A free crystal's can differ much where the crystal is anisotropic or its atoms shift under pressure, and a small one even in sign. The strain energy is roughly what the even swelling would release, and hasn't been taken off.", "known_errors": "The main method was set against measurements of B, C, N or O in compounds: 1 of its activation energies was off by 8% (0.17 eV too high). That had too few cases for a verdict. Any other quantity here is unchecked. In tests, a still finer mesh moved barriers by up to 0.04 eV (3%) in eight cases, harder datasets at 600 eV by up to 0.01 eV (1%) in six, and a self-consistent density by as much in five. The fine mesh's own correction can be 0.2 eV (about 10%), so the path that the coarse one chose may not be quite the lowest. The cell's size wasn't tested. Relaxation volumes come from the coarse mesh, and were up to 12% off for five interstitials, and probably about 20% for copper's vacancy, though one doubtful test gave 50%. A hop that seemed to lie well under the highest had only one single point, which can miss its top.", "doubts": ["Some of these results are doubtful; see the notes after them."], "host": {"name": "TiC", "structure": "rock salt", "space_group": "Fm-3m (225)", "r²SCAN lattice constants, Å": [4.333, 4.333, 4.333], "r²SCAN bulk modulus, under a uniform stretch with no relaxation, GPa": 262, "supercell": "128 sites, about 12 Å or more from their images", "formation energy, eV per atom": {"r²SCAN": -1.03, "r²SCAN+rVV10": -1.05, "PBEsol": -0.92, "RPBE": -0.87}, "r²SCAN mean Bader charges, e": {"Ti": 1.76, "C": -1.76}}, "traps": "In r²SCAN, the C vacancy binds this guest by 4.20 eV. In r²SCAN, the Ti vacancy binds this guest by 3.42 eV. That vacancy isn't a plain one: when alone a host atom leaves its site, and with the guest a host atom leaves its site. With vacancies in equilibrium, r²SCAN has at most about 10^-24 of the guests as interstitials at 400 °C. So a measured diffusivity would be that much lower, unless the guest moves faster with vacancies, which wasn't calculated. Such traps lower the effective diffusivity, but not the steady permeation by interstitials.", "values": {"migration barrier in all three dimensions, eV": {"static": {"r²SCAN": 3.04, "r²SCAN+rVV10": 3.04, "PBEsol": 3.04, "RPBE": 2.89}, "with zero-point energies": {"r²SCAN": 3.02, "r²SCAN+rVV10": 3.03, "PBEsol": 3.02, "RPBE": 2.88}}, "agreement": "r²SCAN, r²SCAN+rVV10, PBEsol and RPBE put the lowest static barrier from 2.89 to 3.04 eV, a spread of 5% of r²SCAN's value.", "diffusivity": {"log₁₀ D, with D in m²/s": {"100 °C": {"r²SCAN": -48.6, "r²SCAN+rVV10": -48.7, "PBEsol": -48.6, "RPBE": -46.7}, "400 °C": {"r²SCAN": -30.3, "r²SCAN+rVV10": -30.4, "PBEsol": -30.4, "RPBE": -29.3}, "800 °C": {"r²SCAN": -21.9, "r²SCAN+rVV10": -21.9, "PBEsol": -21.9, "RPBE": -21.2}}, "activation energy at 400 °C, eV": {"r²SCAN": 3.03, "r²SCAN+rVV10": 3.04, "PBEsol": 3.04, "RPBE": 2.89}, "log₁₀ D₀ at 400 °C, with D₀ in m²/s": {"r²SCAN": -7.6, "r²SCAN+rVV10": -7.6, "PBEsol": -7.6, "RPBE": -7.6}}, "log₁₀ of the permeability, in atoms m⁻¹ s⁻¹": {"under N₂": {"100 °C": {"r²SCAN": -38.3, "r²SCAN+rVV10": -36.9, "PBEsol": -32.5, "RPBE": -40.2}, "400 °C": {"r²SCAN": -13.2, "r²SCAN+rVV10": -12.5, "PBEsol": -10.0, "RPBE": -14.3}, "800 °C": {"r²SCAN": -1.5, "r²SCAN+rVV10": -1.0, "PBEsol": 0.5, "RPBE": -2.2}}, "under NH₃ and H₂": {"100 °C": {"r²SCAN": -41.5, "r²SCAN+rVV10": -40.3, "PBEsol": -39.0, "RPBE": -41.3}, "400 °C": {"r²SCAN": -12.5, "r²SCAN+rVV10": -11.8, "PBEsol": -11.1, "RPBE": -12.3}, "800 °C": {"r²SCAN": 1.2, "r²SCAN+rVV10": 1.7, "PBEsol": 2.1, "RPBE": 1.3}}}}, "the lowest form, in r²SCAN": {"form": "The guest is on a site of C, 0.1 Å from its centre. An atom of C (3.3 Å from the guest) lies off the sites, or shares one.", "guest's nearest atoms' distances, Å": {"Ti": [1.97, 2.1, 2.2, 2.2, 2.21, 2.21]}, "guest's Bader charge, e": -1.69, "guest's Bader volume, Å³": 11.3, "quanta of the guest's vibrations, meV": [59, 60, 80], "relaxation volume, Å³": 5.3, "strain energy of the fixed cell, eV": 0.02, "atoms around the guest (x y z from it, Å)": "Ti -0.23 1.95 -0.23; Ti 0.03 -2.10 0.03; Ti 0.04 0.06 2.20; Ti 2.20 0.06 0.04; Ti -2.21 0.02 0.02; Ti 0.02 0.02 -2.21; C 0.03 -2.09 -2.13; C -2.13 -2.09 0.03; C 2.20 -2.06 0.04; C 0.04 -2.06 2.20; C -2.15 0.06 -2.15; C 2.19 0.09 -2.12; C -2.12 0.09 2.19; C 0.12 2.33 2.00; C 2.00 2.33 0.12; C 2.20 0.09 2.20; C -2.21 2.21 0.00; C 0.00 2.21 -2.21; C 0.87 3.10 0.87"}, "the highest saddle for travel in all three dimensions, in r²SCAN": {"on a hop in which": "the guest moves 1.53 Å", "form": "The guest lies 1.47 Å from the nearest site, which is one of C.", "guest's nearest atoms' distances, Å": {"C": [1.37]}, "guest's Bader charge, e": -1.36, "guest's Bader volume, Å³": 7.8, "quanta of the guest's vibrations across the path, meV": [76, 91], "relaxation volume, Å³": 7.8, "strain energy of the fixed cell, eV": 0.04, "atoms around the guest (x y z from it, Å)": "C 0.84 -0.68 0.84; C -1.26 -0.76 -1.26; Ti -1.44 -0.78 1.06; Ti 1.06 -0.78 -1.44; Ti 0.95 1.58 0.95; Ti -1.20 1.45 -1.20; C -1.35 1.57 1.02; C 1.02 1.57 -1.35; Ti 0.91 -2.91 0.91; C 0.93 -2.87 -1.27; C -1.27 -2.87 0.93; Ti 0.90 -0.69 3.12; Ti 3.12 -0.69 0.90; Ti -1.25 -2.89 -1.25; C 3.12 -0.71 -1.28; C -1.28 -0.71 3.12"}, "path": {"about": "These hops can be repeated without end, with any steps between forms that differ by under 0.35 Å, which are taken to have no barrier and aren't listed. Energies here are r²SCAN's with the quicker settings, which can be 0.1 eV or more off, over form A, which is the lowest. A form with no energy wasn't fully relaxed in DFT, and its shape may be a learned potential's.", "forms": {"A": {"energy, eV": 0.0, "form": "The guest is on a site of C, 0.1 Å from its centre. An atom of C (3.3 Å from the guest) lies off the sites, or shares one.", "guest's nearest atoms' distances, Å": {"Ti": [1.97, 2.1, 2.2, 2.2, 2.21, 2.21]}}, "B": {"energy, eV": 1.17, "form": "The guest is on a site of C, 0.27 Å from its centre. An atom of C (1.5 Å from the guest) lies off the sites, or shares one.", "guest's nearest atoms' distances, Å": {"C": [1.53]}}, "C": {"energy, eV": 2.19, "form": "The guest is on a site of C, 0.58 Å from its centre. Site with no atom of its own within 0.7 Å: C (0.6 Å from the guest). An atom of C (1.2 Å from the guest) lies off the sites, or shares one.", "guest's nearest atoms' distances, Å": {"C": [1.2]}}, "D": {"energy, eV": null, "form": "The guest lies 1.64 Å from the nearest site, which is one of Ti.", "guest's nearest atoms' distances, Å": {"C": [1.47, 1.47]}}}, "hops": [{"from": "A", "to": "B", "top, eV": null, "note": "No saddle was shown to join these forms. The path is a learned potential's or a straight one, which DFT checked only by single points."}, {"from": "B", "to": "C", "in which": "an atom of C moves 1.41 Å", "top, eV": 2.99}, {"from": "C", "to": "D", "in which": "the guest moves 1.53 Å", "top, eV": 3.04}, {"from": "D", "to": "C", "in which": "the guest moves 1.53 Å", "top, eV": 3.04}, {"from": "C", "to": "B", "in which": "an atom of C moves 1.41 Å", "top, eV": 2.99}, {"from": "B", "to": "A", "top, eV": null, "note": "No saddle was shown to join these forms. The path is a learned potential's or a straight one, which DFT checked only by single points."}]}, "notes_on_the_results": {"doubts": ["In the lowest interstitial at least one of the host's atoms has left its own site, which may take a high barrier. The values assume that such an atom stays near, though it may go off altogether and leave the guest with a vacancy. By the quicker settings, the guest in the undisturbed crystal lies about 2.7 eV higher, and would have a higher solution energy, a stronger binding to vacancies and perhaps a lower barrier, by up to that much."]}, "run_times": ["a perfect crystal, relaxed in r²SCAN in VASP, 4 runs (2 atoms): 58 to 251 s each on 32 vCPUs (AMD EPYC).", "a perfect crystal, relaxed in PBEsol in VASP, 3 runs (2 atoms): 49 to 151 s each on 32 vCPUs (AMD EPYC, Intel Xeon).", "a perfect crystal, relaxed in RPBE in VASP, 3 runs (2 atoms): 35 to 138 s each on 32 vCPUs (AMD EPYC, Intel Xeon).", "a perfect crystal, relaxed in r²SCAN+rVV10 in VASP, 3 runs (2 atoms): 68 to 262 s each on 32 vCPUs (AMD EPYC, Intel Xeon).", "a reference gas, relaxed in r²SCAN in VASP, with its vibrations, 3 runs (2 to 4 atoms): 197 to 542 s each on 16 vCPUs (AMD EPYC).", "a reference gas, relaxed in PBEsol in VASP, with its vibrations, 3 runs (2 to 4 atoms): 131 to 211 s each on 16 vCPUs (AMD EPYC).", "a reference gas, relaxed in RPBE in VASP, with its vibrations, 3 runs (2 to 4 atoms): 90 to 210 s each on 16 vCPUs (AMD EPYC).", "a reference gas, relaxed in r²SCAN+rVV10 in VASP, with its vibrations, 3 runs (2 to 4 atoms): 550 to 1,448 s each on 16 vCPUs (AMD EPYC).", "single points in r²SCAN and r²SCAN+rVV10 in VASP, with Bader charges by critic2, and r²SCAN's levels on the fine mesh, 6 runs (128 to 129 atoms): 2,370 to 6,092 s each on 32 vCPUs (AMD EPYC, Intel Xeon).", "a PBEsol single point in VASP, on the coarse mesh, 6 runs (128 to 129 atoms): 743 to 1,112 s each on 16 vCPUs (AMD EPYC, Intel Xeon).", "a RPBE single point in VASP, on the coarse mesh, 6 runs (128 to 129 atoms): 727 to 1,192 s each on 16 vCPUs (AMD EPYC, Intel Xeon).", "a search for forms and paths with the learned potential PET-OMat-S 1.0, which only proposes structures (129 atoms): 2,316 s on 8 vCPUs (AMD EPYC).", "a search for forms and paths with the learned potential PET-MAD-S 1.6, which only proposes structures (129 atoms): 2,310 s on 8 vCPUs (AMD EPYC).", "the choice of the next runs, with any further paths from the learned potential PET-OMat-S 1.0, 29 runs: 4 to 271 s each on 4 vCPUs (AMD EPYC, Intel Xeon).", "a r²SCAN single point in VASP, to screen a proposed structure, 78 runs (129 atoms): 495 to 1,402 s each on 16 vCPUs (AMD EPYC, Intel Xeon).", "a r²SCAN relaxation in VASP, with the guest's force constants, 6 runs (129 atoms): 1,738 to 10,789 s each on 32 vCPUs (AMD EPYC, Intel Xeon).", "a r²SCAN search for a saddle in VASP, with the guest's force constants and a descent to its ends, 9 runs (129 atoms): 2,879 to 14,648 s each on 32 vCPUs (AMD EPYC, Intel Xeon).", "a r²SCAN search for a saddle in VASP, from an elastic band, with the guest's force constants and a descent to its ends, 2 runs (129 atoms): 9,230 to 12,759 s each on 32 vCPUs (Intel Xeon).", "PBEsol single points in VASP, with and without spin, 2 runs (129 atoms): 1,305 to 1,670 s each on 16 vCPUs (AMD EPYC, Intel Xeon)."]}